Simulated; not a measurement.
{"formula": "Fe3Ga", "space_group": "P6_3/mmc", "property": "plasma frequency and Fermi velocity", "method": {"name": "r²SCAN", "program": "The DFT code and BoltzTraP2 26.3.1", "known_error": "In our tests on 28 metals, its plasma frequencies missed the measured ones by 13% in the median and were mostly too high, most of all in the magnets Fe and FeSn, at 1.7 and 2.6 times the measured."}, "notes": ["BoltzTraP2 interpolated the bands from 444 irreducible k-points. The sums over the Fermi surface are at 300 K, without spin–orbit coupling. The plasma frequency is Drude's, unscreened. All electrons are taken to have one mean free path λ, which isn't calculated. Correlations that make electrons heavier are left out.", "These are the figures of the magnetic order that is given, and can change much with that order.", "The remaining notes are on the crystal's structure and ground state.", "A real form can lie above another if it is made at high pressure or temperature. DFT can also misrank two forms, as r²SCAN puts rutile above anatase, and hcp Co above bcc.", "r²SCAN puts the magnetic metals Cr, Fe and Co too low in energy beside many of their compounds, so one that has been made can seem unstable, most of all where that element is among its competing phases.", "r²SCAN can give a metal moments that are too large, or that the real one lacks, and can choose the wrong order."], "values": {"plasma_frequency_eV": 4.7, "rms_fermi_velocity_1e5_m_per_s": 4.75, "resistivity_times_mean_free_path_1e-16_ohm_m2": 13.3, "lowest_plasma_frequency_eV": 3.95, "highest_plasma_frequency_eV": 5.93, "resistivity_times_mean_free_path_along_best_axis_1e-16_ohm_m2": 9.56, "resistivity_times_mean_free_path_along_worst_axis_1e-16_ohm_m2": 16.5, "spin_polarisation_of_current_percent": 70}, "structure": {"cell": {"a": 5.162, "c": 4.228}, "sites": [["Fe", "6h", 0.8405, 0.681, 0.25], ["Ga", "2c", "1/3", "2/3", 0.25]], "relaxed_in": "r²SCAN", "starting_structure": "a calculated one from the Materials Project"}, "ground_state": {"method": "r²SCAN", "program": "dft", "energy_above_hull_meV_per_atom": 38, "magnetic_order": "ferromagnetic"}, "notes_on_the_results": {"notes": ["The plasma frequency is 3.95 eV in the ab plane and 5.93 along c, with a root mean square of 4.70.", "The resistivity times λ is 16.5 × 10⁻¹⁶ Ω m² in the ab plane and 9.56 along c, with a harmonic mean of 13.3.", "The mean plasma frequency is 4.33 eV for the majority spin and 1.84 eV for the minority spin, which add in squares. In these sums the two spins have 0.20 and 0.26 states per eV and atom, with root-mean-square velocities of 6.69 and 2.45 × 10⁵ m/s. With one relaxation time, the current's spin polarisation is 70%, in favour of the majority spin.", "The remaining notes are on the crystal's structure and ground state.", "The crystal lies 38 meV per atom above another structure of this formula, a measured one (COD 1525358) in space group Pm-3m."]}, "run_times": {"this_property": ["r²SCAN single point with band energies, 5 runs (8 atoms, 1,200 k-points, spin-polarised): from 24 s (bands at 189 k-points) to 63 s (bands at 444 k-points) on 16 vCPUs, summing to 2.9 min.", "BoltzTraP2, band interpolation and Boltzmann transport, 3 runs (8 atoms): from 22 s (12 bands, 72 irreducible k-points) to 25 s (13 bands, 444 irreducible k-points) on 4 vCPUs (AMD EPYC), summing to 69 s.", "Together these used 51 vCPU-minutes."]}}